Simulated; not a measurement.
{"material": "amorphous Hf₄₈Al₄₀La₁₂ oxide", "family": "amorphous high-κ oxides", "design": {"base": "Hf", "second": "Al", "second_percent": 40, "third": "La", "third_percent": 12, "fourth": null, "fourth_percent": 0, "nitrogen": 0}, "nominal_atomic_percent": {"Al": 14.6, "Hf": 17.52, "La": 4.38, "O": 63.5}, "method": "One cell of this glass, which learned potentials quenched from the melt and DFT then relaxed. One cell's values scatter about the glass's. Springs kept the hot anions from pairing. So fast a quench leaves more disorder than a real glass has, and the composition may really crystallise or unmix. VASP then calculated the cells in r²SCAN+rVV10 at one k-point, without spin. A cell counts as relaxed if no force is over 0.15 eV/Å. A learned potential proposes how the ions follow a strain or a field, and directions in which it slides are pinned. That can leave one cell's modulus a fifth too high. The moduli are Voigt's averages, an upper bound. Neighbours are counted within 1.32 times the cation's usual distance to its three nearest anions, and their means are over the cations. The mean bond length averages each kind of bond's median. The formation energy is from the elements' crystals and molecules, whose runs had their own cutoff and k-meshes, with no correction. The electrons' responses are plain r²SCAN's. The spectrum is of independent electrons on a finer mesh, with the empty bands raised by HSE06's shift. Tauc's line is fitted where α is 30,000 to 200,000 per cm, and no gap is given where it ends well below the cells' lowest transitions. The index is at 633 nm, from ε∞ in a finite field, with that spectrum's dispersion.", "check_against_measurements": {"summary": "Against measurements on dense films and bulk glasses of oxides and oxynitrides, this method's mean error, and its root-mean-square error in a change, were: density 1% low and 5% (45 cases); Young's modulus 18% low and 21% (29 cases); index 1% high and 3% (34 cases); dielectric constant κ 3% low and 37% (76 cases); Tauc gap 13% low and 23% (31 cases, and 1 with no value). Over amorphous materials of all sorts, they were 1% high and 2% for 50 bond lengths, and 1% high and 13% for 53 coordination numbers. No formation energy or thermal conductivity was compared.", "properties": {"density": {"bar": "met", "least_change_taken_as_resolved": "12%"}, "Young's modulus": {"bar": "missed, with an error in a change of 21% (23% among films), against a bar of 11% and 64% for predicting no change", "least_change_taken_as_resolved": "26%"}, "refractive index": {"bar": "missed, with an error in a change of 4.1% among films, against a bar of 3.5% and 19% for predicting no change", "least_change_taken_as_resolved": "7%"}, "dielectric constant κ": {"bar": "missed, with an error in a change of 37% (45% among films), against a bar of 15% and 90% for predicting no change", "least_change_taken_as_resolved": "57%"}, "Tauc gap": {"bar": "missed, with an error in a change of 23%, against a bar of 9% and 39% for predicting no change", "least_change_taken_as_resolved": "26%"}, "mean bond length": {"bar": "missed, with an error in a change of 2.7% among films, against a bar of 2% and 22% for predicting no change", "least_change_taken_as_resolved": "4%"}, "mean coordination number": {"bar": "missed, with an error in a change of 13% (15% among films), against a bar of 10% and 69% for predicting no change", "least_change_taken_as_resolved": "17%"}}}, "atoms_in_the_cell": {"Al": 15, "Hf": 17, "La": 5, "O": 64}, "density_g_per_cm3": 6.706, "youngs_modulus_gpa": 121.739, "mean_coordination": 5.541, "mean_bond_length_angstrom": 2.067, "formation_energy_ev_per_atom": -3.558, "static_dielectric_constant": 14.911, "refractive_index": 1.926, "tauc_gap_ev": 5.757, "bulk_modulus_gpa": 100.05, "shear_modulus_gpa": 46.924, "electronic_dielectric_constant": 3.62, "hse06_gap_between_levels_at_gamma_ev": 5.358, "failures": [], "structure_from_the_learned_potential": {"cubic_cell_side_angstrom": 10.862, "positions_angstrom": {"Al": [[0.829, 10.336, 1.859], [2.203, 2.725, 6.109], [2.568, 1.549, 0.669], [6.143, 2.496, 9.13], [4.619, 10.515, 9.992], [5.081, 9.608, 5.4], [7.59, 9.313, 3.953], [10.749, 1.193, 7.612], [9.102, 9.54, 1.445], [9.478, 8.1, 5.824], [0.014, 1.149, 4.785], [9.576, 5.205, 5.434], [7.107, 3.557, 6.848], [4.322, 0.616, 7.467], [8.192, 1.27, 2.966]], "Hf": [[7.818, 0.487, 6.306], [0.996, 3.135, 9.435], [1.91, 5.987, 5.086], [1.548, 10.143, 9.524], [3.102, 5.099, 10.633], [5.573, 2.883, 1.356], [6.792, 6.516, 5.827], [8.714, 8.406, 8.683], [0.668, 6.578, 8.2], [3.818, 8.082, 8.151], [9.925, 5.281, 10.516], [4.148, 5.039, 7.431], [6.479, 8.498, 0.45], [4.716, 6.439, 2.715], [4.192, 10.23, 2.062], [2.275, 9.209, 4.624], [6.332, 5.598, 10.032]], "La": [[5.125, 2.697, 4.559], [8.046, 5.293, 2.58], [1.071, 7.142, 1.924], [8.607, 0.887, 10.101], [0.416, 3.32, 2.556]], "O": [[10.03, 7.158, 9.607], [3.626, 8.998, 6.222], [0.249, 5.572, 6.219], [1.838, 1.326, 9.894], [7.992, 4.798, 10.748], [5.086, 8.815, 9.681], [3.7, 1.79, 6.362], [3.187, 10.58, 0.25], [4.312, 6.225, 9.294], [3.475, 10.251, 8.448], [5.714, 10.795, 6.554], [8.165, 4.916, 6.501], [7.948, 7.744, 6.968], [1.188, 2.355, 7.44], [7.396, 2.083, 7.95], [1.991, 8.153, 9.043], [2.592, 6.506, 7.181], [6.375, 6.13, 3.908], [7.754, 8.704, 2.292], [3.423, 7.095, 4.121], [9.521, 4.277, 3.971], [10.726, 4.757, 8.666], [8.899, 6.773, 4.802], [1.05, 10.626, 4.929], [4.958, 1.208, 9.039], [3.263, 6.321, 1.338], [7.125, 2.664, 2.623], [4.184, 10.385, 4.086], [8.837, 9.61, 5.205], [6.169, 6.495, 1.015], [7.122, 2.314, 5.546], [0.34, 10.472, 8.099], [5.993, 4.14, 8.444], [1.245, 5.846, 10.473], [5.733, 10.46, 0.6], [6.779, 2.235, 10.711], [2.378, 3.334, 0.496], [1.223, 2.448, 4.705], [10.583, 3.468, 0.234], [8.288, 10.348, 8.064], [7.2, 0.197, 4.024], [8.369, 9.26, 10.681], [2.275, 9.404, 2.505], [2.821, 4.113, 8.738], [9.755, 1.212, 6.184], [4.913, 4.289, 2.716], [0.291, 9.994, 0.189], [10.478, 9.197, 2.455], [8.654, 0.383, 1.518], [7.175, 7.341, 9.575], [0.922, 7.777, 4.746], [10.146, 2.017, 9.006], [1.388, 1.115, 1.911], [4.152, 1.551, 1.776], [5.009, 4.204, 10.854], [6.324, 8.514, 4.904], [5.194, 6.839, 7.027], [10.412, 8.008, 7.299], [3.012, 4.294, 5.807], [9.826, 1.544, 3.481], [1.395, 5.293, 3.34], [9.982, 6.006, 1.537], [5.662, 4.452, 6.04], [5.014, 8.443, 2.049]]}}, "structure_relaxed_by_dft": {"cubic_cell_side_angstrom": 10.85, "positions_angstrom": {"Al": [[0.881, 10.28, 1.941], [2.172, 2.687, 6.128], [2.549, 1.516, 0.671], [6.107, 2.555, 9.128], [4.645, 10.515, 9.974], [5.127, 9.635, 5.404], [7.666, 9.236, 4.025], [10.685, 1.107, 7.713], [9.051, 9.553, 1.525], [10.009, 8.154, 5.456], [10.848, 1.105, 4.827], [9.53, 5.232, 5.39], [7.079, 3.554, 6.806], [4.308, 0.629, 7.468], [8.147, 1.273, 3.023]], "Hf": [[7.797, 0.494, 6.304], [0.976, 3.109, 9.426], [1.9, 5.938, 5.018], [1.575, 10.057, 9.552], [3.114, 5.078, 10.575], [5.535, 2.91, 1.35], [6.802, 6.561, 5.855], [8.757, 8.455, 8.576], [0.653, 6.566, 8.115], [3.84, 8.05, 8.126], [9.9, 5.3, 10.448], [4.119, 5.023, 7.376], [6.514, 8.499, 0.447], [4.7, 6.457, 2.702], [4.238, 10.24, 2.065], [2.355, 9.188, 4.628], [6.333, 5.64, 9.991]], "La": [[5.105, 2.684, 4.521], [8.051, 5.472, 2.535], [1.114, 7.199, 1.693], [8.52, 0.887, 10.095], [0.373, 3.313, 2.57]], "O": [[10.036, 7.13, 9.502], [3.671, 9.01, 6.217], [0.238, 5.555, 6.142], [1.693, 1.247, 9.946], [7.972, 4.807, 10.73], [5.069, 8.801, 9.677], [3.697, 1.803, 6.356], [3.235, 10.605, 0.249], [4.297, 6.219, 9.246], [3.455, 10.246, 8.446], [5.704, 10.814, 6.572], [8.137, 4.913, 6.44], [7.719, 7.663, 7.174], [1.21, 2.179, 7.473], [7.335, 2.105, 7.923], [1.983, 8.115, 8.93], [2.576, 6.491, 7.101], [6.338, 6.169, 3.894], [7.759, 8.634, 2.339], [3.338, 7.156, 4.091], [9.478, 4.344, 3.896], [10.745, 4.729, 8.622], [8.922, 6.849, 4.815], [1.073, 10.576, 4.98], [4.94, 1.233, 9.039], [3.278, 6.331, 1.277], [7.023, 2.613, 2.661], [4.223, 10.399, 4.093], [8.942, 9.547, 5.221], [6.121, 6.483, 1.015], [7.138, 2.307, 5.506], [0.03, 10.376, 8.427], [6.002, 4.191, 8.411], [1.259, 5.842, 10.425], [5.778, 10.461, 0.579], [6.745, 2.258, 10.703], [2.416, 3.291, 0.436], [1.193, 2.418, 4.724], [10.605, 3.52, 0.247], [8.151, 10.371, 8.072], [7.225, 0.132, 4.079], [8.456, 9.276, 10.708], [2.343, 9.415, 2.563], [2.798, 4.086, 8.682], [9.759, 1.14, 6.244], [4.853, 4.316, 2.695], [0.69, 9.509, 0.356], [10.422, 9.302, 2.569], [8.611, 0.41, 1.551], [7.224, 7.38, 9.682], [0.844, 7.822, 4.781], [10.066, 2.071, 9.01], [1.338, 1.095, 1.89], [4.139, 1.558, 1.814], [5.013, 4.211, 10.789], [6.356, 8.516, 4.957], [5.122, 6.801, 6.958], [10.358, 7.971, 7.179], [2.947, 4.267, 5.761], [9.775, 1.553, 3.557], [1.387, 5.314, 3.256], [9.969, 6.116, 1.443], [5.614, 4.394, 6.018], [5.033, 8.447, 2.051]]}}, "run_times": ["melt and quench on the learned potential PET-MAD-S 1.6 (with VASP's single points, to correct its pressure), 6 runs (96 to 101 atoms): 5,399 to 7,062 s each on 4 vCPUs (AMD EPYC).", "r²SCAN+rVV10 relaxation in VASP, 6 runs (96 to 101 atoms): 299 to 5,602 s each on 16 vCPUs (AMD EPYC, Intel Xeon).", "r²SCAN response to a field in VASP, 4 runs (96 to 101 atoms): 943 to 2,367 s each on 16 vCPUs (AMD EPYC, Intel Xeon).", "r²SCAN+rVV10 force constants in VASP, 4 runs (96 to 101 atoms): 658 to 1,831 s each on 16 vCPUs (AMD EPYC).", "r²SCAN+rVV10 elastic constants in VASP, 6 runs (96 to 101 atoms): 1,105 to 2,067 s each on 16 vCPUs (AMD EPYC, Intel Xeon).", "HSE06 levels in VASP, 4 runs (96 to 101 atoms): 240 to 311 s each on 16 vCPUs (AMD EPYC).", "r²SCAN optical spectrum in VASP, 4 runs (96 to 101 atoms): 717 to 922 s each on 16 vCPUs (AMD EPYC, Intel Xeon)."]}